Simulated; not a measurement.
{"formula": "TiHSeCl", "space_group": "R3m", "property": "relaxed structure and formation energy", "method": {"name": "r²SCAN+rVV10", "program": "dft", "known_error": "On layered crystals in our tests, it missed measured formation enthalpies by 0.08 eV per atom and volumes by 1.9% on average. Its competing phases and elements may have used any of our builds. Put on one zero, their energies agreed within 0.13 meV per atom in nine of ten, but about one magnetic run in fifty ended in another state."}, "notes": ["A learned potential took the relaxation's first steps, and DFT finished it. No distortion of lower symmetry was looked for, except any that an order of spins or orbitals brings, so the crystal may be unstable against one.", "The hull is built from a list of measured and predicted phases of these elements, in the same method. Most of those were relaxed by a learned potential and then loosely by DFT, which in a few left the potential's cell as it was.", "In our tests the cohesive energies of 22 transition metals missed by 0.4 eV per atom on average, and a compound carries its elements' errors in proportion.", "The formation energy leaves out zero-point energy, which matters with so much hydrogen.", "Our list of phases has no other structure of this formula, so none was compared.", "The gap in r²SCAN+rVV10 is typically 20 to 30% too narrow, by our tests."], "structure": {"cell": {"a": 3.324, "c": 19.735}, "sites": [["Ti", "3a", 0, 0, 0], ["H", "3a", 0, 0, 0.3321], ["Se", "3a", 0, 0, 0.5804], ["Cl", "3a", 0, 0, 0.7516]], "relaxed_in": "r²SCAN+rVV10", "before_relaxation": {"source": "a calculated one from the Alexandria database", "space_group": "R3m", "cell": {"a": 3.34, "c": 21.386}, "sites": [["Ti", "3a", 0, 0, 0], ["H", "3a", 0, 0, 0.331], ["Se", "3a", 0, 0, 0.5862], ["Cl", "3a", 0, 0, 0.7451]]}}, "values": {"formation_energy_eV_per_atom": -1.227, "energy_above_hull_meV_per_atom": 21, "cohesive_energy_eV_per_atom": 4.04, "band_gap_eV": 1.42, "gap_is_direct": false, "least_direct_gap_eV": 1.65, "density_g_per_cm3": 4.31, "volume_Å3_per_atom": 15.73, "magnetic_order": "none", "dimensions_of_bonding": 2, "is_polar": true, "nearest_neighbours_Å": {"Ti–H": 1.92, "H–Se": 2.55, "Ti–Cl": 2.55}, "neighbours": {"Ti": "3 H at 1.92 Å, 3 Cl at 2.55 Å and 3 Se at 2.56 Å", "H": "3 Ti at 1.92 Å", "Se": "3 H at 2.55 Å and 3 Ti at 2.56 Å", "Cl": "3 Ti at 2.55 Å"}, "shortest_distances_of_other_pairs_Å": {"Ti–Ti": 3.32}, "lowest_mixture_of_other_formulas": [{"formula": "Ti3SeCl7", "space_group": "P-3m1", "share_of_atoms": 0.393, "formation_energy_eV_per_atom": -1.922, "structure_is_by_analogy": true}, {"formula": "Ti5Se8", "space_group": "C2/m", "share_of_atoms": 0.348, "formation_energy_eV_per_atom": -1.369, "structure_is_by_analogy": true}, {"formula": "H2", "space_group": "I4/mmm", "share_of_atoms": 0.232, "formation_energy_eV_per_atom": -0.004, "structure_is_from": "the Materials Project"}, {"formula": "TiH2", "space_group": "I4/mmm", "share_of_atoms": 0.027, "formation_energy_eV_per_atom": -0.569, "structure_is_from": "the Materials Project"}], "energy_above_that_mixture_meV_per_atom": 21}, "notes_on_the_results": {"notes": ["Through its 3 H, 3 Se and 3 Cl, Ti shares faces with 6 Ti.", "The strongest bonds, judged by their lengths, form layers, and the shortest contact between those is Se–Cl at 3.73 Å.", "The formation energy is relative to ω-Ti (lower in r²SCAN+rVV10 than its usual form), H₂ molecules, trigonal Se and Cl₂ molecules.", "No moments survive from a start with parallel spins.", "The band gap is indirect, from a point near k = (0.05, 0.05, 1.5) to a point near k = (0.15, 0.15, 0). The least direct gap lies at a point near k = (0.05, 0.05, 1.5). Here k is in the reciprocal axes of the conventional cell."]}, "run_times": {"relaxation_and_ground_state": ["The learned potential PET-MAD, first guess at the structure, which DFT may not use (4 atoms): 13 s on 4 vCPUs (AMD EPYC).", "r²SCAN+rVV10 single point (4 atoms, 196 k-points, spin-polarised): 12 s on 4 vCPUs (Intel Xeon).", "r²SCAN+rVV10 relaxation, 2 runs (4 atoms): 15 s (196 k-points, 8 steps) and 23 s (722 k-points, 4 steps) on 4 vCPUs (Intel Xeon).", "r²SCAN+rVV10 single point with band energies, 3 runs (4 atoms, 196 k-points): from 6 s (bands at 8 k-points) to 16 s (bands at 113 k-points) on 4 vCPUs (Intel Xeon), summing to 31 s.", "Together these used 6.3 vCPU-minutes."]}}